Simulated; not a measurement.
{"formula": "ScTiAu6", "space_group": "Pmm2", "property": "plasma frequency and Fermi velocity", "method": {"name": "r²SCAN", "program": "The DFT code and BoltzTraP2 26.3.1", "known_error": "In our tests on 28 metals, its plasma frequencies missed the measured ones by 13% in the median and were mostly too high, most of all in the magnets Fe and FeSn, at 1.7 and 2.6 times the measured."}, "notes": ["BoltzTraP2 interpolated the bands from 1680 irreducible k-points. The sums over the Fermi surface are at 300 K, without spin–orbit coupling. The plasma frequency is Drude's, unscreened. All electrons are taken to have one mean free path λ, which isn't calculated. Correlations that make electrons heavier are left out.", "These are the figures of the magnetic order that is given, and can change much with that order.", "The remaining notes are on the crystal's structure and ground state.", "r²SCAN can give a metal moments that are too large, or that the real one lacks, and can choose the wrong order."], "caution": "The crystal's structure or ground state is in some doubt; see the notes after the results.", "structure": {"cell": {"a": 4.798, "b": 5.866, "c": 4.949}, "sites": [["Sc", "1a", 0, 0, 0], ["Ti", "1d", 0.5, 0.5, 0.3109], ["Au", "1b", 0, 0.5, 0.0097], ["Au", "1c", 0.5, 0, 0.3155], ["Au", "2g", 0, 0.2554, 0.496], ["Au", "2h", 0.5, 0.255, 0.8195]], "relaxed_in": "r²SCAN", "starting_structure": "a calculated one from the Open Quantum Materials Database"}, "values": {"plasma_frequency_eV": 3.89, "rms_fermi_velocity_1e5_m_per_s": 5.5, "resistivity_times_mean_free_path_1e-16_ohm_m2": 19.3, "lowest_plasma_frequency_eV": 3.04, "highest_plasma_frequency_eV": 4.45, "resistivity_times_mean_free_path_along_best_axis_1e-16_ohm_m2": 15.2, "resistivity_times_mean_free_path_along_worst_axis_1e-16_ohm_m2": 31.2, "spin_polarisation_of_current_percent": -19}, "ground_state": {"method": "r²SCAN", "program": "dft", "energy_above_hull_meV_per_atom": 27, "magnetic_order": "ferromagnetic", "kind_of_order_is_decided_in_this_method": false}, "notes_on_the_results": {"notes": ["The plasma frequency is 4.45 eV along b, 4.04 along a and 3.04 along c, with a root mean square of 3.89.", "The resistivity times λ is 15.2 × 10⁻¹⁶ Ω m² along b, 17.4 along a and 31.2 along c, with a harmonic mean of 19.3.", "The mean plasma frequency is 2.48 eV for the majority spin and 3.00 eV for the minority spin, which add in squares. In these sums the two spins have 0.14 and 0.19 states per eV and atom, with root-mean-square velocities of 5.37 and 5.60 × 10⁵ m/s. With one relaxation time, the current's spin polarisation is 19%, in favour of the minority spin.", "The remaining notes are on the crystal's structure and ground state.", "The magnetic order is undecided, since the lowest states are too close to rank with confidence."]}, "run_times": {"this_property": ["r²SCAN single point with band energies, 9 runs (8 atoms, 640 k-points, spin-polarised): from 23 s (bands at 100 k-points) to 47 s (bands at 320 k-points) on 16 vCPUs (AMD EPYC), summing to 5.5 min.", "BoltzTraP2, band interpolation and Boltzmann transport, 4 runs (8 atoms, 12 bands): from 14 s (630 irreducible k-points) to 34 s (1,680 irreducible k-points) on 4 vCPUs (AMD EPYC), summing to 80 s.", "Together these used 94 vCPU-minutes."]}}